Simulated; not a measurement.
{"formula": "Cu3As", "space_group": "Pmmn", "property": "electric field gradients and quadrupole couplings", "method": {"name": "r²SCAN", "program": "dft", "known_error": "In our tests on 74 crystals, 83 quadrupole couplings of various elements lay typically 10% from the measured ones, and within 25% four times in five, though small ones can be far off."}, "notes": ["The gradients are for atoms at rest. Vzz is the tensor's principal value of largest size. A coupling is the size of eQVzz/h, for the isotope's tabulated quadrupole moment Q (Stone, IAEA, INDC(NDS)-0833, 2021). A site's number counts its element's sites in the structure's order."], "caution": "Some of these results are doubtful; see the notes after them.", "structure": {"origin_choice": 2, "cell": {"a": 4.236, "b": 5.218, "c": 4.642}, "sites": [["Cu", "2a", 0.25, 0.25, 0.1648], ["Cu", "4e", 0.25, 0.0021, 0.6517], ["As", "2b", 0.25, 0.75, 0.1736]], "relaxed_in": "r²SCAN", "starting_structure": "a calculated one from the Alexandria database"}, "values": {"sites": {"Cu1": {"Vzz_1e21_V_per_m2": -0.76, "asymmetry": 0.62, "Vzz_axis": "along b (towards a neighbouring As)", "isotope": "63Cu", "quadrupole_coupling_size_MHz": 4.06, "highest_NQR_line_MHz": 2.15}, "Cu2": {"Vzz_1e21_V_per_m2": 0.68, "asymmetry": 0.16, "Vzz_axis": "at 66° to its shortest bond (to Cu)", "isotope": "63Cu", "quadrupole_coupling_size_MHz": 3.64, "highest_NQR_line_MHz": 1.83}, "As": {"Vzz_1e21_V_per_m2": 2.33, "asymmetry": 0.75, "isotope": "75As", "quadrupole_coupling_size_MHz": 17.5, "highest_NQR_line_MHz": 9.55}}}, "ground_state": {"method": "r²SCAN", "program": "dft", "energy_above_hull_meV_per_atom": 61, "magnetic_order": "none"}, "notes_on_the_results": {"notes": ["By Löwdin's projections, Cu1's d orbitals hold 9.79 electrons, and dxy + dx²−y² − (dxz + dyz)/2 − dz² is 0.00, with z along the axis of Vzz; Cu2's d orbitals hold 9.79 electrons, and dxy + dx²−y² − (dxz + dyz)/2 − dz² is +0.02, with z along the axis of Vzz. These counts move charge from anions to cations, so they compare only between sites with like neighbours, and to about 0.03 electron. A positive imbalance makes Vzz more positive, but uneven p orbitals, which aren't counted, often outweigh it.", "At As, a coarser mesh of k-points may change the gradient by up to a quarter, or by 0.04 × 10²¹ V/m² where it is small.", "The remaining notes are on the crystal's structure and ground state.", "Another structure of this formula, a measured one (COD 9008266) in space group I-43d, lies 54 meV per atom below the crystal."]}, "run_times": {"this_property": ["r²SCAN single point with electric field gradients, 2 runs (8 atoms): 22 s (1,760 k-points) and 29 s (3,960 k-points) on 16 vCPUs (Intel Xeon).", "r²SCAN single point (8 atoms, 864 k-points): 83 s on 4 vCPUs (Intel Xeon).", "Together these used 19 vCPU-minutes."]}}